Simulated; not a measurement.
{"formula": "La2Ag3GaAl4", "space_group": "P-4m2", "property": "orbital make-up of the electronic states", "method": {"name": "r²SCAN, with Löwdin's projections of the states", "program": "our DFT code", "known_error": "In our tests on 61 crystals, our DFT code and VASP agreed within 0.05 eV on a centre and 1 point on a share nine times in ten, but another choice of orbitals often changes a share by 10 to 60% of itself, and typically moves a centre by 0.1 eV, or by 0.3 for an early metal's d and 0.7 for a metal's p."}, "notes": ["Our DFT code projects the states on free atoms' orbitals, made orthogonal by Löwdin's method, and our own script averages over energy, so counts and shares are approximate.", "A shell's centre is the mean energy of the middle 80% of its filled states, over all its element's atoms, and its marks are the means around their 10% and 90% points. Its count includes its share of the bonds, so a formally empty shell has one too.", "Energies are from the Fermi level, and states are counted down to −12 eV, or −17 for La 5d, Ga 4s, Ga 4p and Al 3p. A shell may have gaps between its marks, so its centre is a mean and needn't be a level. Weight in a distant band can pull a mark far out, and the centre too.", "Densities of states are of both spins, and are converged to about 5%, except beside narrow peaks and in dips. Those at the Fermi level are averaged over about 0.1 eV, so beside a steep edge they take in its tail.", "The rest of the states lies in shells that aren't named, such as most elements' outer s, or in no orbital, as between the atoms. Most metals' empty p shells aren't projected on, so their neighbours' counts and shares take in part of that weight.", "The d shell of La is wide enough to take in part of the neighbours' states, so its weight in the filled states and at the Fermi level can be too high.", "The f shell of La is empty in the free atom, so its count is mixed in from other states, and its weight in the filled states and at the Fermi level depends much on the projection."], "structure": {"cell": {"a": 4.42, "c": 10.805}, "sites": [["La", "2g", 0, 0.5, 0.2459], ["Ag", "1a", 0, 0, 0], ["Ag", "2g", 0, 0.5, 0.6308], ["Ga", "1b", 0.5, 0.5, 0], ["Al", "1c", 0.5, 0.5, 0.5], ["Al", "1d", 0, 0, 0.5], ["Al", "2g", 0, 0.5, 0.8668]], "relaxed_in": "r²SCAN", "starting_structure": "a calculated one from the Alexandria database"}, "values": {"filled_shells": {"La 5d": {"electrons_per_atom": 2.2, "centre_eV": -1.96, "lower_mark_eV": -6.0, "upper_mark_eV": -0.3}, "La 4f": {"electrons_per_atom": 0.1, "centre_eV": -1.59, "lower_mark_eV": -5.3, "upper_mark_eV": -0.2}, "Ag 4d": {"electrons_per_atom": 9.7, "centre_eV": -5.58, "lower_mark_eV": -6.3, "upper_mark_eV": -4.6}, "Ga 4s": {"electrons_per_atom": 1.1, "centre_eV": -6.74, "lower_mark_eV": -8.8, "upper_mark_eV": -2.7}, "Ga 4p": {"electrons_per_atom": 2.3, "centre_eV": -3.07, "lower_mark_eV": -6.6, "upper_mark_eV": -0.8}, "Al 3p": {"electrons_per_atom": 2.3, "centre_eV": -2.58, "lower_mark_eV": -6.5, "upper_mark_eV": -0.5}}, "states_at_the_fermi_level_per_eV_per_atom": 0.4, "mean_states_per_eV_per_atom_in_ranges_from_the_fermi_level": {"−1.5 to 0 eV": 0.54, "−0.3 to 0 eV": 0.45, "0 to 0.3 eV": 0.39, "0 to 1.5 eV": 0.33}, "shares_at_the_fermi_level_percent": {"La 5d": 40, "Al 3p": 34, "Ga 4p": 5, "Ag 4d": 5, "La 4f": 4, "Ga 4s": 1, "the rest": 12}, "states_at_the_fermi_level_per_eV_per_atom_of_its_element": {"La 5d": 0.8, "La 4f": 0.075, "Ag 4d": 0.064, "Ga 4s": 0.035, "Ga 4p": 0.21, "Al 3p": 0.33}}, "ground_state": {"method": "r²SCAN", "program": "our DFT code", "energy_above_hull_meV_per_atom": 32, "magnetic_order": "none"}, "notes_on_the_results": {"notes": ["Within 1.5 eV of the Fermi level the density of states, per eV and atom and averaged over about 0.1 eV, is highest (0.70) at −0.75 eV. It stays above half of that from −2.28 to +0.42 eV, which reaches beyond those 1.5 eV. Within 1.5 eV of the Fermi level it is lowest (0.23) at +1.20 eV."]}, "run_times": {"this_property": ["Our DFT code, r²SCAN single point with density of states (10 atoms, 256 k-points, 1,350-point k-mesh for the density of states): 26 s on 16 vCPUs (AMD EPYC)."]}}